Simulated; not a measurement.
{"formula": "ZrSiO4", "space_group": "I4_1/amd", "property": "the gap in a hybrid whose share of exact exchange follows the crystal's screening", "method": {"name": "a dielectric-dependent hybrid, starting from the crystal as relaxed in r²SCAN", "program": "dft", "run_in": "DD-r²SCANH with spin–orbit coupling", "in_general": "DD-r²SCANH is r²SCAN with a share 1/ε∞ of exact exchange at every range. Elements beyond Ni bring spin–orbit coupling, except beside some lanthanides. Zero-point motion, narrowing wide gaps by up to 1 eV, is omitted. Allowing for both, over 39 solids (Riemelmoser et al., 2026, Nat. Commun. 17, 8323) its mean error was 0.1 eV for gaps under 4.5 eV and 0.4 above. HSE06 rivals it only below 2 eV. The DFT code gives the permittivity and the levels, and our own scripts find the band edges among them.", "caveats": ["This hybrid has no fitted number, but its authors chose r²SCAN as its base by agreement with measured band gaps, and this crystal may have been among those compared."]}, "notes": ["The DFT code calculated the crystal as relaxed in r²SCAN, with no atom moved, in the dielectric-dependent hybrid DD-r²SCANH, which here is r²SCAN with 25.8% exact exchange at every range."], "values": {"band_gap_by_DD-r²SCANH_in_eV": 7.71, "excess_of_the_least_direct_gap_over_the_band_gap_by_DD-r²SCANH_in_eV": 0.29, "electronic_permittivity_by_r²SCAN": 3.87}, "structure": {"origin_choice": 2, "cell": {"a": 6.624, "c": 5.988}, "sites": [["Zr", "4a", 0, 0.75, 0.125], ["Si", "4b", 0, 0.25, 0.375], ["O", "16h", 0, 0.066, 0.1959]], "relaxed_in": "r²SCAN", "starting_structure": "a measured one from the Crystallography Open Database"}, "notes_on_the_results": {"notes": ["That share is the inverse of the electronic permittivity, which by perturbation theory in r²SCAN is 3.87, the mean of the principal values 3.81, 3.81 and 4.01.", "Band gap in DD-r²SCANH, with spin–orbit coupling: 7.71 eV, indirect, from Γ to a point near k = (0.42, 0.42, 0.48). The least direct gap is 8.00 eV, at Γ. Without the coupling the band gap is the same. Here k is in the reciprocal axes of the conventional cell."]}, "run_times": {"this_calculation": ["r²SCAN DFPT permittivity and Born charges with their ground state (12 atoms, 4×4×4 k-mesh): 45 s on 4 vCPUs (AMD EPYC).", "r²SCAN-based global hybrid single point with band energies (12 atoms, 45 k-points, bands at 5 k-points): 28 s on 16 vCPUs (Intel Xeon).", "r²SCAN+SOC single point with band energies (12 atoms, 45 k-points, with a search for the band edges over many further k-points): 85 s on 16 vCPUs (Intel Xeon).", "r²SCAN-based global hybrid+SOC single point with band energies (12 atoms, 45 k-points, bands at 3 k-points): 75 s on 16 vCPUs (Intel Xeon).", "Together these used 53 vCPU-minutes."]}}